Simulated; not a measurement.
{"material": "amorphous Hf₀.₆Ta₀.₄O₁.₆N₀.₄ on 4H-SiC", "family": "amorphous insulators on GaN and silicon carbide", "design": {"channel": "4H-SiC", "host": "Hf", "guest": "Ta", "share": 0.4, "nitrogen": 0.2}, "what": "one cell of amorphous Hf₀.₆Ta₀.₄O₁.₆N₀.₄", "formula": "Hf21Ta14N14O56", "method": "Quenched from the melt with the learned potential PET-MAD, which also gave the vibrations, and relaxed with its cell in r²SCAN (our DFT code). The gap with vibrations is from one snapshot, so its difference from the gap at rest is noisy. A gap is at Γ. It passes over one filled level for every 20 anions, and up to as many empty ones that are spread over fewer than ten atoms. The optical permittivity is from r²SCAN in VASP.", "check_against_measurements": {"summary": "Barriers for holes were compared with 18 photoemission values from three groups, mostly of simple oxides on GaN. A change of insulator within one group's values was 0.63 eV off, against 1.03 eV for predicting no change, but among the metal oxides alone it was hardly better than predicting no change. Barriers for electrons failed the same check (1.6 eV off, no better than no change), and oxynitrides, the interface's own dipole and the other properties are unchecked.", "properties": {"barrier for holes": {"bar": "missed, with an error in a change of 0.63 eV, where 0.5 was allowed and predicting no change gives 1.03", "least_change_taken_as_resolved": "0.65 eV"}}, "failed": {"barrier for electrons": "an error in a change of 1.63 eV, against a bar of 0.50 and 1.60 for predicting no change"}}, "known_limit": "Against 12 measured cases on GaN and SiC, ten of this method's conduction edges were within about 0.8 eV, as often high as low. MgO's was about 3 eV too low, and that of an oxide of Al and Ti 1.5 eV too high. So a change in the barrier for electrons between insulators was no better than predicting none.", "caveats": ["By our own rule, a cell is partly crystallised if its cations' strongest Bragg peak is over half a perfect crystal's. Glassy ones have 0.15 to 0.4 of it, and some lie between.", "The hybrid's gaps of these glasses can miss those of real films by about 2 eV either way. Silica's is 9.9 eV against a measured 8.9 (Afanas'ev and Stesmans, 2000), and MgO's barriers on GaN are 2.3 eV for holes and 0.1 for electrons, against a measured 1.2 and 2.8 (Supardan and colleagues, 2019)."], "quench_ps": 13.8, "partly_crystallised": false, "density_g_cm3": 8.764, "optical_permittivity_zz": 4.752, "gap_ev": {"r2scan": 3.48, "hse06": 4.342, "dielectric_dependent_pbe0": 4.776, "dielectric_dependent_pbe0_with_vibrations": 4.685}, "cations": {"Hf": {"anions_around": 6.286, "median_bond_angstrom": 2.124}, "Ta": {"anions_around": 5.571, "median_bond_angstrom": 1.978}}, "largest_force_left_ev_angstrom": 0.032, "structure_from_learned_potential": {"lattice_angstrom": [[11.207, 0.0, 0.0], [0.0, 11.207, 0.0], [0.0, 0.0, 11.207]], "sites_fractional": [["O", 0.1823, 0.0535, 0.6327], ["O", 0.8141, 0.0707, 0.5643], ["O", 0.6945, 0.7616, 0.5085], ["O", 0.4034, 0.3084, 0.0298], ["N", 0.5716, 0.5156, 0.1485], ["O", 0.3182, 0.8177, 0.7557], ["O", 0.3345, 0.195, 0.8188], ["Ta", 0.6045, 0.1175, 0.3792], ["Ta", 0.8544, 0.7719, 0.5475], ["O", 0.1739, 0.7455, 0.9346], ["Hf", 0.5246, 0.5764, 0.7936], ["O", 0.2737, 0.6035, 0.135], ["N", 0.0492, 0.6853, 0.1776], ["Ta", 0.5875, 0.3844, 0.6032], ["Ta", 0.6878, 0.4075, 0.2128], ["O", 0.8676, 0.3934, 0.884], ["Hf", 0.7146, 0.8142, 0.8075], ["O", 0.152, 0.3264, 0.7402], ["O", 0.0256, 0.1766, 0.913], ["O", 0.355, 0.604, 0.4064], ["Hf", 0.8399, 0.5403, 0.8], ["Hf", 0.9342, 0.3014, 0.0129], ["Hf", 0.1188, 0.5901, 0.0183], ["O", 0.9536, 0.862, 0.9789], ["N", 0.7343, 0.95, 0.9353], ["N", 0.9298, 0.4788, 0.6525], ["Hf", 0.3479, 0.8003, 0.9422], ["O", 0.1469, 0.5144, 0.3325], ["O", 0.0291, 0.4405, 0.0835], ["N", 0.8657, 0.9216, 0.2391], ["Hf", 0.2596, 0.7183, 0.6042], ["O", 0.9433, 0.8949, 0.4858], ["O", 0.2135, 0.0211, 0.9277], ["O", 0.0899, 0.034, 0.1763], ["Ta", 0.9207, 0.7956, 0.1336], ["N", 0.736, 0.308, 0.5426], ["Hf", 0.6729, 0.8716, 0.2344], ["N", 0.7856, 0.1607, 0.3304], ["O", 0.637, 0.0394, 0.1637], ["Hf", 0.5368, 0.6824, 0.4543], ["N", 0.8163, 0.4798, 0.2995], ["O", 0.4469, 0.1114, 0.3254], ["O", 0.7039, 0.6478, 0.9009], ["Ta", 0.4708, 0.2794, 0.8675], ["Hf", 0.4272, 0.225, 0.1903], ["Hf", 0.6167, 0.6681, 0.0602], ["Hf", 0.2581, 0.476, 0.7471], ["O", 0.1119, 0.8223, 0.6421], ["O", 0.5587, 0.8401, 0.0863], ["O", 0.2506, 0.488, 0.9295], ["Ta", 0.2436, 0.0227, 0.0871], ["O", 0.816, 0.1336, 0.8103], ["Hf", 0.113, 0.947, 0.5072], ["Ta", 0.1519, 0.158, 0.3151], ["O", 0.5657, 0.737, 0.2969], ["O", 0.2029, 0.4624, 0.558], ["O", 0.5678, 0.1399, 0.5382], ["O", 0.47, 0.929, 0.8865], ["N", 0.6699, 0.4999, 0.6973], ["O", 0.3827, 0.5988, 0.6735], ["O", 0.9799, 0.6224, 0.8986], ["O", 0.8752, 0.1205, 0.0664], ["Ta", 0.3116, 0.434, 0.4095], ["Hf", 0.1983, 0.6763, 0.284], ["O", 0.4115, 0.0705, 0.0833], ["O", 0.7753, 0.3367, 0.0943], ["O", 0.0123, 0.971, 0.7981], ["O", 0.5932, 0.2639, 0.7358], ["O", 0.9919, 0.2161, 0.6183], ["O", 0.1572, 0.6244, 0.7278], ["Hf", 0.0451, 0.7795, 0.8073], ["Ta", 0.9013, 0.0342, 0.9099], ["N", 0.5678, 0.7444, 0.7318], ["O", 0.5315, 0.4381, 0.9207], ["O", 0.5753, 0.1587, 0.9316], ["O", 0.6241, 0.5191, 0.468], ["O", 0.4296, 0.401, 0.7328], ["O", 0.4209, 0.8048, 0.5385], ["Ta", 0.0477, 0.3764, 0.5981], ["O", 0.6404, 0.9622, 0.7094], ["N", 0.8652, 0.7512, 0.722], ["Hf", 0.9931, 0.4345, 0.2708], ["O", 0.0042, 0.1003, 0.3955], ["Ta", 0.9046, 0.0877, 0.2337], ["O", 0.2222, 0.0275, 0.3835], ["O", 0.6379, 0.9571, 0.3877], ["O", 0.0071, 0.2566, 0.2198], ["O", 0.1879, 0.7839, 0.4338], ["O", 0.9104, 0.6386, 0.4728], ["Hf", 0.4034, 0.492, 0.0604], ["Hf", 0.4752, 0.8837, 0.6927], ["Ta", 0.8708, 0.2057, 0.4836], ["Hf", 0.8125, 0.4831, 0.4897], ["O", 0.5883, 0.28, 0.2733], ["Hf", 0.1609, 0.139, 0.7833], ["O", 0.2093, 0.2859, 0.4031], ["O", 0.2482, 0.1872, 0.1761], ["N", 0.9635, 0.365, 0.4421], ["O", 0.2864, 0.8642, 0.1097], ["O", 0.4409, 0.3794, 0.4953], ["Hf", 0.695, 0.1255, 0.679], ["O", 0.3625, 0.394, 0.2482], ["Ta", 0.5842, 0.0032, 0.0033], ["N", 0.7716, 0.725, 0.1413], ["N", 0.45, 0.6524, 0.9588]]}, "structure_after_r2scan": {"lattice_angstrom": [[11.104, 0.12, -0.057], [0.12, 11.611, 0.002], [-0.057, 0.002, 10.837]], "sites_fractional": [["O", 0.1813, 0.0466, 0.6427], ["O", 0.8154, 0.0979, 0.6045], ["O", 0.6966, 0.7851, 0.451], ["O", 0.4664, 0.3081, 0.0278], ["N", 0.5783, 0.5074, 0.1335], ["O", 0.3308, 0.7861, 0.7539], ["O", 0.3189, 0.201, 0.8413], ["Ta", 0.6047, 0.1417, 0.401], ["Ta", 0.8495, 0.7778, 0.5297], ["O", 0.1672, 0.7375, 0.9238], ["Hf", 0.5351, 0.602, 0.7958], ["O", 0.2724, 0.6097, 0.1331], ["N", 0.0459, 0.6857, 0.1792], ["Ta", 0.5914, 0.3822, 0.6087], ["Ta", 0.6907, 0.3954, 0.1972], ["O", 0.8887, 0.4055, 0.8774], ["Hf", 0.7074, 0.8186, 0.7972], ["O", 0.1554, 0.3375, 0.7564], ["O", 0.0367, 0.1711, 0.9235], ["O", 0.3534, 0.598, 0.4082], ["Hf", 0.8334, 0.546, 0.7997], ["Hf", 0.9339, 0.2968, 0.0034], ["Hf", 0.1059, 0.589, 0.0168], ["O", 0.9545, 0.8701, 0.9914], ["N", 0.731, 0.9624, 0.918], ["N", 0.9226, 0.4979, 0.6466], ["Hf", 0.3403, 0.7914, 0.9454], ["O", 0.1498, 0.5075, 0.3303], ["O", 0.0278, 0.4335, 0.0823], ["N", 0.8631, 0.9229, 0.2611], ["Hf", 0.2562, 0.6991, 0.6055], ["O", 0.9465, 0.8997, 0.5], ["O", 0.207, 0.0086, 0.9132], ["O", 0.0956, 0.0286, 0.1809], ["Ta", 0.9201, 0.8016, 0.148], ["N", 0.7422, 0.3257, 0.5353], ["Hf", 0.6696, 0.8771, 0.26], ["N", 0.7887, 0.1599, 0.3508], ["O", 0.6454, 0.0359, 0.1599], ["Hf", 0.5358, 0.6853, 0.4573], ["N", 0.8238, 0.4609, 0.2861], ["O", 0.4467, 0.1345, 0.3378], ["O", 0.6899, 0.6695, 0.9022], ["Ta", 0.4681, 0.2704, 0.8518], ["Hf", 0.4237, 0.2277, 0.186], ["Hf", 0.6062, 0.6753, 0.0906], ["Hf", 0.2879, 0.4591, 0.7521], ["O", 0.1209, 0.8139, 0.6613], ["O", 0.5586, 0.8509, 0.0952], ["O", 0.238, 0.4888, 0.9368], ["Ta", 0.2411, 0.0224, 0.0765], ["O", 0.819, 0.166, 0.8449], ["Hf", 0.1201, 0.9394, 0.5175], ["Ta", 0.1607, 0.1482, 0.3174], ["O", 0.5546, 0.7267, 0.2809], ["O", 0.2234, 0.4283, 0.5516], ["O", 0.5738, 0.1716, 0.5679], ["O", 0.4741, 0.9026, 0.881], ["N", 0.6626, 0.4973, 0.7189], ["O", 0.3986, 0.581, 0.666], ["O", 0.9664, 0.6372, 0.9013], ["O", 0.8774, 0.1156, 0.0813], ["Ta", 0.3184, 0.4295, 0.4026], ["Hf", 0.1953, 0.6676, 0.2889], ["O", 0.4154, 0.0721, 0.0739], ["O", 0.7659, 0.3221, 0.0697], ["O", 0.98, 0.9695, 0.7909], ["O", 0.6227, 0.2852, 0.7616], ["O", 0.0055, 0.2331, 0.6433], ["O", 0.1624, 0.5799, 0.6956], ["Hf", 0.0239, 0.7963, 0.817], ["Ta", 0.8896, 0.0361, 0.9207], ["N", 0.579, 0.7419, 0.6857], ["O", 0.4492, 0.45, 0.8708], ["O", 0.5548, 0.1227, 0.8803], ["O", 0.6357, 0.5392, 0.4809], ["O", 0.423, 0.3395, 0.6882], ["O", 0.4069, 0.8019, 0.5239], ["Ta", 0.0541, 0.3964, 0.6147], ["O", 0.6273, 0.9582, 0.6916], ["N", 0.8545, 0.754, 0.7094], ["Hf", 0.0043, 0.4133, 0.2725], ["O", 0.0131, 0.1026, 0.4113], ["Ta", 0.9047, 0.083, 0.2523], ["O", 0.2292, 0.0192, 0.3918], ["O", 0.6213, 0.9847, 0.4007], ["O", 0.0123, 0.2437, 0.2251], ["O", 0.1789, 0.7749, 0.4397], ["O", 0.907, 0.6474, 0.4559], ["Hf", 0.3966, 0.4929, 0.0537], ["Hf", 0.4672, 0.8766, 0.6793], ["Ta", 0.8767, 0.2142, 0.5082], ["Hf", 0.8179, 0.4889, 0.4797], ["O", 0.593, 0.2786, 0.2687], ["Hf", 0.1504, 0.156, 0.7791], ["O", 0.2294, 0.2777, 0.3837], ["O", 0.2479, 0.18, 0.1639], ["N", 0.9766, 0.3637, 0.4549], ["O", 0.2898, 0.8715, 0.1082], ["O", 0.4662, 0.3871, 0.4677], ["Hf", 0.6836, 0.1202, 0.7283], ["O", 0.3581, 0.3943, 0.2253], ["Ta", 0.5731, 0.9966, 0.0074], ["N", 0.77, 0.7389, 0.1484], ["N", 0.452, 0.6548, 0.9709]]}, "run_times": ["r²SCAN and HSE06 on the channel's crystal in our DFT code (8 atoms): 8 s on 16 vCPUs (Intel Xeon).", "melt, quench and vibrations of the glass with PET-MAD, 6 runs (105 atoms): 823 to 2,530 s each on 4 vCPUs (AMD EPYC, Intel Xeon).", "r²SCAN relaxation of the glass in our DFT code, 6 runs (105 atoms): 211 to 1,931 s each on 16 vCPUs (AMD EPYC, Intel Xeon).", "levels of the glass in our DFT code, once with HSE06 and twice with dielectric-dependent PBE0, 6 runs (105 atoms): 334 to 1,585 s each on 16 vCPUs (AMD EPYC, Intel Xeon).", "melt and quench of the insulator on the channel with PET-MAD, 10 runs (275 atoms): 634 to 3,030 s each on 16 vCPUs (AMD EPYC, Intel Xeon).", "r²SCAN relaxation of the stack in our DFT code, 10 runs (371 atoms): 247 to 901 s each on 16 vCPUs (AMD EPYC, Intel Xeon)."]}